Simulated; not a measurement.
{"formula": "TbCoH6", "space_group": "R-3m", "property": "electric field gradients and quadrupole couplings", "method": {"name": "r²SCAN", "program": "our DFT code", "known_error": "In our tests on 74 crystals, 83 quadrupole couplings of various elements lay typically 10% from the measured ones, and within 25% four times in five, though small ones can be far off."}, "notes": ["The gradients are for atoms at rest. Vzz is the tensor's principal value of largest size. A coupling is the size of eQVzz/h, for the isotope's tabulated quadrupole moment Q (Stone, IAEA, INDC(NDS)-0833, 2021).", "Our tests had no ²H.", "Any hyperfine field from the 4f moments of Tb is left out.", "The remaining notes are on the crystal's structure and ground state.", "Tb is calculated as trivalent, with its 4f electrons held in the core, so their moment and levels are left out. Its PAW file is pslibrary's, regenerated with an added f projector that was set by agreement with VASP.", "The gap in r²SCAN is typically 20 to 30% too narrow, by our tests."], "values": {"sites": {"Tb": {"Vzz_1e21_V_per_m2": null}, "Co": {"Vzz_1e21_V_per_m2": -0.82, "asymmetry": 0.0, "Vzz_axis": "along c", "isotope": "59Co", "quadrupole_coupling_size_MHz": 8.3, "highest_NQR_line_MHz": 1.78}, "H": {"Vzz_1e21_V_per_m2": 1.1, "asymmetry": 0.38, "isotope": "2H", "quadrupole_coupling_size_MHz": 0.076, "highest_NQR_line_MHz": 0.065}}}, "structure": {"cell": {"a": 4.301, "c": 11.044}, "sites": [["Tb", "3a", 0, 0, 0], ["Co", "3b", 0, 0, 0.5], ["H", "18h", 0.165, 0.835, 0.2417]], "relaxed_in": "r²SCAN", "starting_structure": "a calculated one from the Alexandria database"}, "ground_state": {"method": "r²SCAN", "program": "our DFT code", "energy_above_hull_meV_per_atom": 0, "magnetic_order_without_4f_moments": "none"}, "notes_on_the_results": {"notes": ["In 10²¹ V/m², Vzz comes out as +7.25 (asymmetry 0.00) at Tb. That isn't given as a value, since the 4f electrons are frozen as a round shell, which leaves out their own gradient.", "By Löwdin's projections, Co's d orbitals hold 7.93 electrons, and dxy + dx²−y² − (dxz + dyz)/2 − dz² is −0.03, with z along the axis of Vzz. These counts move charge from anions to cations, so they compare only between sites with like neighbours, and to about 0.03 electron. A positive imbalance makes Vzz more positive, but uneven p orbitals, which aren't counted, often outweigh it."]}, "run_times": {"this_property": ["Our DFT code, r²SCAN single point with electric field gradients (8 atoms, 9×9×9 k-mesh): 8 s on 4 vCPUs (Intel Xeon).", "Our DFT code, r²SCAN single point (8 atoms, 9×9×9 k-mesh): 7 s on 4 vCPUs (Intel Xeon).", "Together these used 60 vCPU-seconds."]}}